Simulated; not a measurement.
{"formula": "WSe2", "space_group": "P-6m2", "property": "one free layer's structure and bands, and the energy to peel it off the crystal", "method": {"name": "r²SCAN+rVV10, with HSE06 for the gap that is marked so", "program": "dft", "known_error": "In our tests its exfoliation energies lay within the wide scatter of measurements for three crystals and 35% under the one measurement for a fourth, the gaps of 11 monolayers were on average a fifth narrower than tunnelling spectra give on a substrate (which itself narrows them), and the ionisation energies of three dichalcogenides were within 0.15 eV of the usual values on a substrate, so that with the narrow gaps their affinities came out 0.4 to 0.6 eV too large, while wide-gap BN's ionisation energy was 1.5 eV too small. Those tests were all without HSE06."}, "notes": ["The layer's other figures leave out spin–orbit coupling.", "The shortest contact between the crystal's layers is Se–Se.", "The layer was relaxed with about 14 Å of vacuum between its images, keeping its symmetry, and wasn't tested for distortions or unstable vibrations. Its cell is converged to about 0.3% by its stress, with any steps made between relaxations in fixed cells.", "The space group and the ground state are the bulk crystal's, as are the sizes of the errors in the later notes, though their warnings about the method hold for the layer too.", "The remaining notes are on the crystal's structure and ground state.", "The gap in r²SCAN+rVV10 is typically 20 to 30% too narrow, by our tests.", "With spin–orbit coupling a gap in r²SCAN+rVV10 is usually too narrow, so it needn't be nearer the real one than the gap without."], "caution": "Some of these results are doubtful; see the notes after them.", "values": {"exfoliation_energy_meV_per_Å2": 14.6, "exfoliation_energy_meV_per_atom": 46, "exfoliation_energy_from_a_better_stacking_meV_per_Å2": 22.5, "layer_band_gap_eV": 1.71, "layer_gap_is_direct": true, "layer_valence_top_at": "K", "layer_conduction_bottom_at": "K", "layer_band_gap_hse06_eV": 2.04, "layer_band_gap_with_spin_orbit_eV": 1.42, "layer_ionisation_energy_eV": 5.35, "layer_electron_affinity_eV": 3.64, "layer_magnetic_order": "none", "layer_thickness_between_outermost_nuclei_Å": 3.33, "layer_strain_when_freed_percent": 0.0, "layer_spacing_in_the_crystal_Å": 7.19, "shortest_contact_between_layers_Å": 3.85}, "structure": {"free_layer": {"layer_group_in_its_standard_setting": "p-6m2", "cell": {"a": 3.297, "b": 3.297, "gamma": 120.0}, "columns": ["element", "x", "y", "height_Å"], "atoms": [["W", 0.0, 0.0, 0.0], ["Se", 0.6667, 0.3333, -1.665], ["Se", 0.6667, 0.3333, 1.665]], "relaxed_in": "r²SCAN+rVV10"}, "bulk_crystal": {"cell": {"a": 3.297, "c": 7.185}, "sites": [["W", "1a", 0, 0, 0], ["Se", "2h", "1/3", "2/3", 0.2319]], "relaxed_in": "r²SCAN+rVV10", "starting_structure": "a calculated one from the Alexandria database"}}, "ground_state": {"method": "r²SCAN+rVV10", "program": "dft", "energy_above_hull_meV_per_atom": 27, "magnetic_order": "none"}, "notes_on_the_results": {"notes": ["By an estimate from runs of rigid layers, the crystal would gain 8.0 meV/Å² by sliding its layers to another stacking.", "Where the edges lie is less sure than the gap, since other valleys may come close.", "In HSE06, by the DFT code, at the same positions and without spin–orbit coupling, the layer's gap is 2.04 eV, direct or nearly so. The crystal's gap in HSE06 is 1.89 eV.", "In the DFT code's r²SCAN+rVV10, the layer's gap is 1.42 eV with spin–orbit coupling and 1.71 eV without.", "The remaining notes are on the crystal's structure and ground state.", "The crystal lies 27 meV per atom above another structure of this formula, a measured one (COD 9012193) in space group P6_3/mmc."]}, "run_times": {"this_property": ["r²SCAN+rVV10 single point, 20 runs (3 atoms): from 6 s to 14 s (both of those: 196 k-points) on 4 vCPUs (AMD EPYC), summing to 3.1 min.", "r²SCAN+rVV10 relaxation in a fixed cell, 2 runs (3 atoms, 49 k-points, cell with vacuum): 9 s (3 steps) and 9 s (4 steps) on 4 vCPUs (AMD EPYC).", "r²SCAN+rVV10 single point with band energies, 4 runs (3 atoms, 49 k-points, cell with vacuum): from 6 s (bands at 6 k-points) to 15 s (bands at 68 k-points) on 4 vCPUs (AMD EPYC), summing to 41 s.", "HSE06 single point with band energies, 2 runs (3 atoms, bands at 4 k-points): 12 s (256 k-points) and 20 s (98 k-points, cell with vacuum) on 16 vCPUs (AMD EPYC).", "r²SCAN+rVV10+SOC single point with band energies (3 atoms, 72 k-points, bands at 10 k-points, cell with vacuum): 16 s on 4 vCPUs (AMD EPYC).", "r²SCAN+rVV10+SOC single point with band energies (3 atoms, 72 k-points, with a search for the band edges over many further k-points, cell with vacuum): 8 s on 16 vCPUs (AMD EPYC).", "Together these used 28 vCPU-minutes."]}}